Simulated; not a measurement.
{"formula": "ZrPtSi", "space_group": "Pnma", "property": "Bader charges", "method": {"name": "r²SCAN, with Bader's analysis of the density", "program": "our DFT code", "known_error": "In our tests on over 100 crystals, our DFT code's and VASP's mean charges of an element differed by 0.01 e in the median, and by about 0.3 e at most, in perchlorates, where our DFT code's match a calculation with all the electrons."}, "notes": ["A Bader charge is not an oxidation state: in a salt it's usually smaller, and in an alloy it also counts how the atoms share the space.", "Our own script averages the atoms' charges, and gives any maximum of the density on a bond between two like atoms of a non-metal or metalloid to those atoms.", "Electrons between the atoms, as in an electride, count as an atom's unless the density has a maximum there.", "The values leave out spin–orbit coupling."], "values": {"mean_charges_e": {"Zr": 1.63, "Pt": -1.5, "Si": -0.13}, "mean_basin_volumes_Å3": {"Zr": 13.5, "Pt": 21.2, "Si": 14.4}}, "structure": {"cell": {"a": 6.629, "b": 3.912, "c": 7.566}, "sites": [["Zr", "4c", 0.024, 0.25, 0.178], ["Pt", "4c", 0.1453, 0.25, 0.5647], ["Si", "4c", 0.2641, 0.25, 0.8785]], "relaxed_in": "r²SCAN", "starting_structure": "a measured one from the Crystallography Open Database"}, "ground_state": {"method": "r²SCAN", "program": "our DFT code", "energy_above_hull_meV_per_atom": 0, "magnetic_order": "none"}, "run_times": {"this_property": ["Our DFT code, r²SCAN single point with Bader charges (12 atoms, 450 k-points): 23 s on 4 vCPUs (AMD EPYC)."]}}